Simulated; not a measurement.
{"material": "amorphous La₂O₃", "defect": "Lu in place of La", "method": "These results are calculated by density functional theory, in the hybrid HSE06 unless a key names another functional. The film is modelled by 6 periodic cells, with no surface, which were chosen from 9 for a low energy and a wide gap. First the learned potential PET-MAD-S 1.6 quenched them from the melt at about 400 K/ps, with springs to keep hot anions from pairing. r²SCAN then aged each by keeping whichever of over 100 local disturbances lowered it, and r²SCAN+rVV10 relaxed it to zero stress. Plain r²SCAN then relaxed its atoms once more. Each site is a random La atom of a cell. The film only relaxes about the defect, and isn't melted or annealed with it, so an impurity that was there during growth may be bonded otherwise. Our plane-wave PAW DFT code relaxed each charge at fixed volume and spin, first in r²SCAN (500 eV) from distorted starts and from the neighbouring charges' structures, and then in HSE06 (450 eV) from the best of those, at Γ. Spin–orbit coupling and zero-point motion are left out. Charged cells have Kumagai and Oba's correction, and vertical levels that of Gake et al., both in our own code, with the film's dielectric constants from perturbation theory in r²SCAN, at Γ in one to three of its cells.", "known_error": "In our tests, mostly on vacancies, H and main-group guests in oxides and nitrides, a site's thermodynamic level in HSE06 moved by 0.05 eV in VASP at the same structures (root mean square), by 0.2 in a cell four times as large, and by 0.2 with 60% more starts, which moved a mean of six sites by 0.1. Most hardly moved, and a few by 1 eV or more. Those starts moved HSE06's vertical levels by 0.4 eV, and formation energies in both HSE06 and r²SCAN by 0.2, apart from two sites in Si₃N₄. Where we compared them, HSE06's gaps of such cells lay from about 1.5 eV under measured ones (SiO₂ and AlN) to about 1 over (Nb₂O₅), so whether a level near an edge is in a real film's gap isn't settled.", "check_against_measurements": "In HSE06, eleven vertical levels in amorphous oxides were 0.9 eV from measured absorption, photoemission and detrapping energies (root mean square), which misses our bar of 0.6, though an absorption also has the attraction that these leave out. The error in a change was 1.2 eV, against 2.1 for predicting none. HSE06's thermodynamic levels in two silicate glasses failed against redox potentials in melts: under 80% of pairs were in order, and changes were worse than predicting none. A melt compensates each charge and these cells don't, and the errors follow the defect's charge, by about 1 eV for each unit.", "definitions": "A level is the Fermi level at which two relaxed charges are equal in energy, whatever barrier lies between them. A vertical level keeps the atoms of its first charge, and has no attraction between electron and hole. Each method's edges are its own highest filled and lowest empty levels of the same cell with nothing added. They can be tail states, and they and the film's own traps can lie on the miscoordinated atoms that a fast quench leaves. U is the level at which a charge gains an electron less that at which it loses one. It is given only at sites where every carrier is on or beside the defect, and the spin on the Lu changes in both steps with no bond between anions made or broken, so its mean needn't be the difference of the mean levels. A carrier counts as spread if under about half of it lies in a sphere of 15 atoms' volume. So small a cell can't hold a shallow, hydrogen-like state. A state with no unpaired electron is spin-restricted. Each method has its own state of each charge, which is the lowest that it found, except that one with a spread carrier has to be 0.7 eV lower to count, and one with a carrier trapped elsewhere 0.5 eV. Charges that weren't tried can be lower, as the film itself can trap further carriers. A bond is any contact within 0.45 Å of the covalent radii's sum that no third atom bridges at over 80°. Formation energies have the Fermi level at the method's own valence edge, and exchange atoms with hcp Lu and double hcp La. They leave out what the glass itself gained, where undoing the defect shows a gain. If the Lu held all the change, its formal valence would be the charge plus 3. An atom's spin or share is that in its Voronoi cell.", "charges_tried": ["+1", "0", "−1"], "site": "2 of 6", "caution": "Some of these results are doubtful; see the notes after them.", "place_angstrom": [2.26, 8.27, 6.53], "bonds_of_the_La_that_was_there_in_r2scan": "O at 2.39, O at 2.42, O at 2.42, O at 2.46, O at 2.50, O at 2.84, O at 3.11 Å", "the_host_cells_atoms_by_number_of_bonds_in_r2scan": {"La": {"5": 3, "6": 22, "7": 17}, "O": {"3": 2, "4": 45, "5": 16}}, "structure_before_relaxing_made_from_the_r2scan_host": {"lattice_angstrom": [[12.335, 0.01, 0.877], [-0.002, 11.913, -0.196], [0.878, -0.191, 12.396]], "positions_angstrom": {"La1": [11.72, 5.11, 2.46], "La2": [-0.55, 11.29, 6.89], "La3": [0.9, 1.71, 1.1], "La4": [11.91, 8.24, 10.0], "La5": [2.47, 1.95, 6.88], "La6": [9.35, 4.81, 5.57], "La7": [5.28, 7.83, 4.28], "La8": [2.35, 6.82, 10.93], "La9": [1.89, 8.21, 2.51], "La10": [5.73, 7.85, 12.79], "La11": [8.53, 6.84, 8.87], "La12": [7.99, 1.18, 5.45], "La13": [11.58, 1.24, 11.37], "La14": [8.39, 9.95, 6.96], "La15": [6.01, 4.24, 5.28], "La16": [12.45, 4.73, 8.74], "La17": [10.78, 10.87, 4.15], "La18": [6.68, 4.96, 1.93], "La19": [8.9, 7.6, 3.57], "La20": [12.09, 2.6, 5.4], "La21": [7.6, 1.67, 12.26], "La22": [9.28, 2.29, 2.24], "La23": [8.81, 10.61, 10.52], "La24": [4.78, 1.64, 3.23], "La25": [5.71, 0.94, 9.25], "La26": [4.99, 11.0, 5.89], "La27": [4.18, 5.23, 8.03], "La28": [11.47, 10.15, 0.89], "La29": [1.86, 11.37, 3.78], "La30": [7.36, 10.86, 2.18], "La31": [6.46, 4.61, 10.71], "La32": [4.02, 11.33, 0.02], "La33": [5.31, 8.68, 8.92], "La34": [8.42, 8.11, 0.33], "La35": [2.36, 10.85, 9.66], "La36": [3.16, 4.82, 1.18], "La37": [2.68, 2.66, 10.33], "La38": [10.42, 4.86, 11.69], "La39": [9.26, 2.66, 8.71], "La40": [11.43, 7.8, 6.16], "La41": [2.6, 4.99, 4.57], "O42": [13.7, 0.99, 9.83], "O43": [10.68, 9.62, 11.58], "O44": [9.04, 0.3, 3.48], "O45": [5.75, 0.48, 1.49], "O46": [4.12, 3.51, 6.28], "O47": [9.9, 0.02, 6.37], "O48": [3.83, 12.54, 10.68], "O49": [4.22, 10.81, 8.15], "O50": [10.41, 9.34, 8.23], "O51": [6.82, 8.51, 2.63], "O52": [7.16, 2.91, 3.63], "O53": [9.44, 6.22, 1.58], "O54": [1.07, 9.84, 7.94], "O55": [4.53, 5.93, 11.65], "O56": [6.68, -0.18, 10.95], "O57": [13.6, 3.72, 6.82], "O58": [6.92, 11.98, 7.09], "O59": [12.28, 0.83, 3.84], "O60": [8.77, 4.7, 9.81], "O61": [4.46, 9.42, 14.0], "O62": [2.85, 0.79, 2.04], "O63": [1.49, 7.08, 4.57], "O64": [8.97, 3.46, 13.06], "O65": [13.6, 8.9, 11.7], "O66": [9.36, 6.72, 6.78], "O67": [0.82, 0.82, 5.74], "O68": [2.44, 3.52, 12.39], "O69": [7.61, 9.08, 9.07], "O70": [3.99, 6.8, 2.36], "O71": [4.2, 6.32, 5.82], "O72": [7.81, 3.28, 6.62], "O73": [9.55, 9.46, 2.18], "O74": [2.21, 4.11, 8.59], "O75": [9.97, 7.04, 10.69], "O76": [10.15, 0.45, 9.63], "O77": [0.04, 12.14, -0.8], "O78": [4.74, 3.26, 9.47], "O79": [6.17, 6.3, 8.95], "O80": [8.75, 0.69, 0.34], "O81": [6.63, 6.41, 0.06], "O82": [4.5, 4.07, 3.35], "O83": [7.11, 6.02, 4.21], "O84": [11.06, 3.02, 0.91], "O85": [7.36, 2.37, 10.06], "O86": [0.24, 6.95, 7.19], "O87": [5.2, 3.7, 0.49], "O88": [6.73, 9.67, 0.01], "O89": [1.15, 6.62, 0.94], "O90": [3.41, 9.48, 4.81], "O91": [10.41, 3.51, 3.92], "O92": [3.61, 9.33, -1.38], "O93": [6.29, -0.03, 4.3], "O94": [11.18, 3.22, 10.17], "O95": [3.25, 7.37, 8.6], "O96": [12.62, 5.98, 11.01], "O97": [12.51, -1.95, 6.03], "O98": [9.59, 9.13, 5.15], "O99": [1.11, 3.88, 2.87], "O100": [6.24, 9.04, 6.2], "O101": [10.73, 3.74, 7.1], "O102": [12.7, 9.93, 2.89], "O103": [10.87, 6.38, 4.28], "O104": [3.54, 0.73, 5.07], "Lu105": [2.26, 8.27, 6.53]}}, "gap_in_hse06_ev": 4.82, "gap_in_r2scan_ev": 3.8, "levels": [{"charges": "+1/0", "above_valence_edge_in_hse06_ev": 0.88, "below_conduction_edge_in_hse06_ev": 3.94, "above_valence_edge_in_r2scan_ev": 0.38, "notes_on_hse06": ["Here a carrier lies mainly on the film's atoms beyond the defect's first neighbours at charge +1, in a trap that the film has anyway or that the defect made."]}, {"charges": "0/−1", "above_valence_edge_in_hse06_ev": 4.07, "below_conduction_edge_in_hse06_ev": 0.76, "above_valence_edge_in_r2scan_ev": 3.54, "notes_on_hse06": ["Here a carrier lies mainly on the film's atoms beyond the defect's first neighbours at charge −1, in a trap that the film has anyway or that the defect made."]}], "gained_by_the_glass_itself_in_hse06_ev": 0.35, "gained_by_the_glass_itself_in_r2scan_ev": 0.23, "states_in_hse06": [{"charge": "+1", "unpaired_electrons": 1, "carriers": "some trapped elsewhere in the film", "lowest_of_the_charges_tried_at_fermi_levels": "below 0.88 eV", "correction_included_in_hse06_ev": 0.05, "bonds_of_the_added_Lu": "O at 2.14, O at 2.20, O at 2.21, O at 2.28, O at 2.33, O at 2.37 Å", "atoms_with_most_spin": [{"atom": "O87", "spin": 0.61, "from_the_added_atom_angstrom": 8.0, "bonds": "La at 2.47, La at 2.48, La at 2.51, La at 2.65, La at 3.17 Å"}, {"atom": "O78", "spin": 0.35, "from_the_added_atom_angstrom": 8.2, "bonds": "La at 2.41, La at 2.42, La at 2.46, La at 2.83 Å"}], "other_minima": [{"uncorrected_energy_over_this_in_hse06_ev": 0.06, "unpaired_electrons": 1}, {"uncorrected_energy_over_this_in_hse06_ev": 1.12, "unpaired_electrons": 1, "carriers": "on or beside the defect"}, {"uncorrected_energy_over_this_in_hse06_ev": 1.16, "unpaired_electrons": 1}, {"uncorrected_energy_over_this_in_hse06_ev": 1.74, "unpaired_electrons": 1, "carriers": "on or beside the defect"}, {"uncorrected_energy_over_this_in_hse06_ev": 2.08, "unpaired_electrons": 1, "carriers": "on or beside the defect"}], "unpaired_electrons_tried_in_either_method": [1], "starts": {"HSE06": 7, "r²SCAN": 16}, "largest_force_ev_per_angstrom": 0.041, "relaxed_positions_of_atoms_that_moved_over_0.15_angstrom": {"La1": [11.93, 5.25, 2.12], "La2": [-0.59, 11.12, 6.91], "La3": [1.11, 1.69, 1.18], "La4": [12.6, 8.2, 9.99], "La5": [2.3, 1.97, 7.09], "La6": [9.29, 4.73, 5.69], "La7": [5.24, 7.67, 4.81], "La8": [3.14, 7.86, 11.43], "La9": [2.12, 8.39, 2.51], "La10": [6.47, 7.5, 13.28], "La11": [9.02, 7.21, 9.0], "La12": [7.93, 1.34, 5.34], "La13": [11.58, 1.53, 11.3], "La15": [5.96, 4.4, 6.6], "La16": [11.84, 4.81, 8.82], "La18": [6.28, 4.68, 2.89], "La19": [8.82, 7.44, 3.3], "La21": [7.36, 1.95, 12.36], "La22": [9.62, 1.97, 2.19], "La23": [8.76, 10.84, 10.76], "La24": [4.67, 1.54, 3.35], "La25": [5.91, 1.34, 9.05], "La26": [4.92, 11.15, 5.96], "La27": [2.85, 5.76, 7.75], "La28": [11.4, 10.37, 0.89], "La29": [1.74, 11.49, 3.93], "La30": [7.25, 10.72, 2.3], "La31": [6.4, 4.95, 10.33], "La33": [5.58, 8.44, 8.58], "La34": [8.91, 8.05, -0.04], "La35": [2.57, 11.08, 9.48], "La36": [3.29, 4.89, 0.76], "La37": [2.91, 2.82, 10.32], "La38": [9.74, 4.67, 12.43], "La39": [9.31, 2.25, 8.64], "La40": [11.43, 7.63, 6.07], "La41": [2.45, 4.98, 4.11], "O42": [13.57, 1.1, 10.06], "O43": [10.84, 9.56, 11.34], "O44": [8.95, 0.11, 3.47], "O46": [4.62, 3.49, 8.38], "O47": [9.91, -0.13, 6.37], "O48": [3.24, 12.54, 11.29], "O49": [3.99, 12.25, 7.92], "O50": [10.51, 9.0, 7.96], "O51": [6.58, 8.66, 3.12], "O52": [6.26, 2.98, 4.61], "O53": [10.18, 6.49, 1.19], "O54": [1.31, 9.9, 7.75], "O55": [4.98, 6.4, 11.57], "O56": [6.63, 0.14, 10.92], "O57": [13.83, 3.78, 6.65], "O58": [6.98, 12.14, 7.14], "O60": [8.18, 6.37, 11.08], "O61": [4.54, 8.99, 13.24], "O62": [2.81, 0.45, 2.15], "O63": [1.54, 7.18, 4.41], "O64": [8.7, 3.15, 14.02], "O65": [13.75, 9.44, 11.75], "O66": [10.18, 6.09, 7.35], "O67": [0.68, 0.82, 5.92], "O68": [2.24, 3.59, 12.3], "O69": [7.79, 9.26, 9.04], "O70": [4.33, 6.63, 2.65], "O71": [4.21, 5.51, 5.59], "O72": [7.89, 3.17, 6.98], "O73": [9.47, 9.4, 2.02], "O74": [1.62, 3.94, 8.66], "O75": [10.91, 6.59, 10.32], "O76": [10.29, 0.3, 9.6], "O77": [-0.82, 12.66, -0.11], "O78": [5.01, 3.24, 11.43], "O79": [6.56, 6.29, 8.32], "O80": [8.58, 0.96, 0.01], "O81": [7.47, 6.35, 1.61], "O82": [4.01, 3.7, 2.67], "O83": [7.24, 5.93, 4.77], "O84": [10.64, 3.6, 0.84], "O85": [7.57, 2.84, 10.08], "O86": [0.84, 6.92, 7.11], "O87": [5.73, 4.49, 0.3], "O88": [7.03, 9.57, 0.13], "O89": [1.54, 6.64, 1.06], "O90": [3.35, 9.62, 4.63], "O91": [9.76, 2.85, 4.43], "O92": [3.46, 9.81, -2.15], "O94": [10.58, 3.41, 10.29], "O95": [3.81, 7.94, 7.05], "O96": [14.58, 6.89, 10.49], "O97": [12.62, -2.08, 6.07], "O98": [9.59, 8.9, 5.11], "O99": [0.74, 3.7, 2.75], "O100": [6.27, 9.21, 6.44], "O101": [10.78, 3.39, 7.29], "O103": [10.62, 6.12, 4.28], "O104": [3.43, 0.85, 5.2], "Lu105": [2.03, 8.64, 6.09]}}, {"charge": "0", "unpaired_electrons": 0, "lowest_of_the_charges_tried_at_fermi_levels": "above 0.88 eV and below 4.07 eV", "bonds_of_the_added_Lu": "O at 2.12, O at 2.18, O at 2.23, O at 2.24, O at 2.33, O at 2.41 Å", "other_minima": [{"uncorrected_energy_over_this_in_hse06_ev": 0.85, "unpaired_electrons": 0}, {"uncorrected_energy_over_this_in_hse06_ev": 1.44, "unpaired_electrons": 0}, {"uncorrected_energy_over_this_in_hse06_ev": 1.54, "unpaired_electrons": 0}], "unpaired_electrons_tried_in_either_method": [0], "starts": {"HSE06": 8, "r²SCAN": 20}, "largest_force_ev_per_angstrom": 0.021, "relaxed_positions_of_atoms_that_moved_over_0.15_angstrom": {"La1": [11.97, 5.25, 2.11], "La2": [-0.46, 11.09, 6.91], "La3": [1.1, 1.63, 1.17], "La4": [12.73, 8.0, 10.06], "La5": [2.47, 1.94, 7.04], "La7": [5.14, 7.69, 4.88], "La8": [3.21, 7.88, 11.54], "La9": [2.05, 8.38, 2.59], "La10": [6.33, 7.74, 13.54], "La11": [9.38, 7.23, 9.02], "La12": [8.02, 1.36, 5.27], "La13": [11.6, 1.26, 11.2], "La14": [8.5, 10.15, 7.0], "La15": [5.93, 4.31, 6.26], "La16": [12.13, 4.68, 8.48], "La18": [6.53, 4.66, 2.56], "La19": [8.6, 7.62, 3.56], "La20": [12.0, 2.41, 5.4], "La21": [7.54, 1.96, 12.26], "La22": [9.75, 2.0, 2.06], "La23": [8.7, 10.74, 10.75], "La25": [5.82, 1.52, 8.97], "La26": [5.05, 11.14, 5.94], "La27": [3.25, 5.75, 7.96], "La28": [11.34, 10.23, 0.85], "La29": [1.85, 11.45, 3.93], "La31": [6.45, 4.99, 10.5], "La32": [4.08, 11.41, -0.1], "La33": [5.62, 8.45, 8.63], "La34": [8.78, 7.92, 0.13], "La35": [2.63, 10.99, 9.46], "La36": [3.37, 4.92, 0.88], "La37": [2.62, 2.79, 10.42], "La38": [10.28, 4.58, 11.86], "La39": [9.33, 2.19, 8.52], "La40": [11.43, 7.66, 5.98], "La41": [2.37, 4.99, 4.2], "O42": [13.55, 0.93, 9.94], "O43": [10.76, 9.3, 11.28], "O44": [9.04, 0.17, 3.39], "O46": [4.57, 2.97, 7.44], "O48": [3.22, 12.5, 11.3], "O49": [4.07, 12.06, 7.92], "O50": [10.63, 8.96, 7.95], "O51": [6.47, 8.86, 3.23], "O52": [6.52, 3.01, 4.31], "O53": [10.43, 6.38, 0.79], "O54": [1.3, 9.78, 7.81], "O55": [5.11, 6.47, 11.84], "O56": [6.67, 0.18, 10.87], "O57": [13.67, 3.69, 6.64], "O58": [7.08, 12.17, 7.09], "O59": [12.33, 0.65, 3.89], "O60": [8.46, 6.22, 10.95], "O61": [4.43, 9.14, 13.34], "O62": [2.87, 0.53, 2.13], "O63": [1.4, 7.15, 4.42], "O64": [9.01, 3.28, 13.69], "O65": [13.77, 9.38, 11.75], "O66": [10.24, 6.09, 7.24], "O67": [0.79, 0.72, 5.86], "O69": [7.88, 9.14, 9.07], "O70": [4.14, 6.82, 2.74], "O71": [4.08, 5.63, 5.65], "O72": [7.89, 3.22, 6.91], "O73": [9.38, 9.36, 2.05], "O74": [1.84, 3.92, 8.56], "O75": [11.17, 6.22, 10.12], "O76": [10.22, 0.16, 9.52], "O77": [-0.78, 12.49, -0.16], "O78": [4.76, 3.29, 10.37], "O79": [5.74, 6.1, 8.47], "O80": [8.66, 0.79, 0.04], "O81": [7.45, 6.65, 1.7], "O82": [4.01, 3.84, 2.87], "O83": [7.19, 5.99, 4.75], "O84": [10.97, 3.41, 0.56], "O85": [7.72, 2.92, 10.06], "O86": [1.05, 6.82, 7.17], "O87": [5.55, 4.21, 0.41], "O88": [6.92, 9.63, 0.17], "O89": [1.53, 6.63, 1.11], "O90": [3.35, 9.54, 4.65], "O91": [9.83, 2.88, 4.27], "O92": [3.53, 9.78, -2.07], "O94": [10.87, 3.17, 10.05], "O95": [3.87, 8.09, 7.11], "O96": [14.71, 6.84, 10.63], "O97": [12.68, -2.1, 6.06], "O99": [0.67, 3.68, 2.8], "O100": [6.4, 9.21, 6.48], "O101": [10.73, 3.35, 7.12], "O102": [12.54, 9.71, 2.79], "O103": [10.52, 6.24, 4.2], "Lu105": [2.03, 8.55, 6.16]}}, {"charge": "−1", "unpaired_electrons": 1, "carriers": "some trapped elsewhere in the film", "lowest_of_the_charges_tried_at_fermi_levels": "above 4.07 eV", "correction_included_in_hse06_ev": 0.06, "bonds_of_the_added_Lu": "O at 2.13, O at 2.18, O at 2.23, O at 2.25, O at 2.31, O at 2.42 Å", "atoms_with_most_spin": [{"atom": "La11", "spin": 0.23, "from_the_added_atom_angstrom": 5.6, "bonds": "O at 2.30, O at 2.35, O at 2.38, O at 2.42, O at 2.46 Å"}, {"atom": "La15", "spin": 0.1, "from_the_added_atom_angstrom": 5.9, "bonds": "O at 2.21, O at 2.33, O at 2.38, O at 2.40, O at 2.60, O at 3.04 Å"}], "other_minima": [{"uncorrected_energy_over_this_in_hse06_ev": 0.15, "unpaired_electrons": 1}, {"uncorrected_energy_over_this_in_hse06_ev": 1.6, "unpaired_electrons": 1}], "unpaired_electrons_tried_in_either_method": [1], "starts": {"HSE06": 5, "r²SCAN": 16}, "largest_force_ev_per_angstrom": 0.02, "relaxed_positions_of_atoms_that_moved_over_0.15_angstrom": {"La1": [11.93, 5.3, 2.19], "La2": [-0.49, 11.12, 6.88], "La3": [1.08, 1.64, 1.12], "La4": [12.64, 8.03, 10.09], "La5": [2.44, 1.93, 7.04], "La7": [5.2, 7.71, 4.99], "La8": [3.35, 7.71, 11.39], "La9": [2.0, 8.4, 2.58], "La10": [6.26, 7.84, 13.71], "La11": [9.28, 7.17, 8.96], "La12": [8.07, 1.31, 5.26], "La13": [11.58, 1.26, 11.19], "La14": [8.5, 10.12, 6.95], "La15": [5.82, 4.12, 5.87], "La16": [12.12, 4.69, 8.5], "La18": [6.59, 4.65, 2.45], "La19": [8.67, 7.57, 3.45], "La21": [7.51, 1.91, 12.21], "La22": [9.71, 2.04, 2.04], "La23": [8.7, 10.75, 10.73], "La25": [5.82, 1.57, 8.85], "La26": [5.02, 11.17, 5.91], "La27": [3.22, 5.87, 8.16], "La29": [1.83, 11.47, 3.9], "La31": [6.29, 5.04, 10.68], "La32": [4.04, 11.4, -0.12], "La33": [5.6, 8.68, 8.7], "La34": [8.68, 7.93, 0.05], "La35": [2.57, 11.02, 9.49], "La36": [3.27, 4.93, 1.26], "La37": [2.6, 2.87, 10.45], "La38": [10.3, 4.62, 11.85], "La39": [9.27, 2.24, 8.53], "La40": [11.42, 7.69, 5.99], "La41": [2.36, 5.09, 4.44], "O42": [13.52, 0.97, 9.95], "O43": [10.77, 9.34, 11.3], "O44": [9.07, 0.19, 3.36], "O46": [4.66, 2.71, 7.11], "O48": [3.19, 12.57, 11.29], "O49": [4.05, 12.0, 7.94], "O50": [10.57, 8.97, 7.9], "O51": [6.52, 8.87, 3.29], "O52": [6.74, 2.9, 4.04], "O53": [10.29, 6.42, 0.94], "O54": [1.25, 9.81, 7.83], "O55": [5.13, 6.31, 12.32], "O56": [6.66, 0.15, 10.82], "O58": [7.1, 12.15, 7.07], "O60": [8.38, 6.18, 10.93], "O61": [4.35, 9.16, 13.33], "O62": [2.86, 0.59, 2.09], "O63": [1.37, 7.21, 4.47], "O64": [9.02, 3.33, 13.52], "O65": [13.81, 9.34, 11.76], "O66": [10.34, 6.07, 7.24], "O68": [2.48, 3.61, 12.56], "O69": [7.92, 9.17, 9.09], "O70": [4.04, 6.9, 2.92], "O71": [4.12, 5.7, 5.88], "O72": [7.82, 3.16, 6.81], "O73": [9.37, 9.36, 2.0], "O74": [1.86, 3.9, 8.53], "O75": [11.08, 6.24, 10.15], "O76": [10.19, 0.21, 9.51], "O77": [-0.8, 12.48, -0.18], "O78": [4.67, 3.44, 9.97], "O79": [4.89, 6.71, 9.6], "O80": [8.64, 0.77, 0.06], "O81": [7.36, 6.68, 1.62], "O82": [4.18, 3.94, 3.32], "O83": [7.2, 5.91, 4.58], "O84": [11.02, 3.43, 0.59], "O85": [7.64, 2.93, 10.06], "O86": [1.07, 6.84, 7.2], "O87": [5.3, 3.93, 0.52], "O88": [6.9, 9.61, 0.17], "O89": [1.46, 6.68, 1.13], "O90": [3.36, 9.6, 4.7], "O91": [9.9, 2.97, 4.22], "O92": [3.49, 9.88, -2.01], "O94": [10.85, 3.19, 10.06], "O95": [3.85, 8.17, 7.21], "O96": [14.32, 6.65, 10.83], "O97": [12.67, -2.06, 6.07], "O99": [0.84, 3.83, 2.86], "O100": [6.38, 9.27, 6.44], "O101": [10.69, 3.34, 7.12], "O102": [12.51, 9.76, 2.83], "O103": [10.54, 6.22, 4.19], "Lu105": [2.03, 8.61, 6.2]}}], "notes_on_the_results": {"caution": ["This cell began to crystallise in the search, at one charge or more, by the strength of its Bragg reflections. So its levels and bonds needn't be an amorphous film's, and its searched states are given no formation energy."]}}